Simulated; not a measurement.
{"formula": "ScInO3", "space_group": "R-3", "property": "surface energy and band edges", "of": {"face": "(0 0 0 1)", "termination": "In, with 3 O at 0.87 Å beneath it as cut"}, "method": {"name": "r²SCAN on a slab, with HSE06 for the band edges that are marked so", "program": "dft", "known_error": "In our tests on ten faces, ionisation energies were on average 0.4 eV off in HSE06 and 0.8 in r²SCAN, and up to 1.1 and 1.7 too low (MgO), and seven faces' affinities 0.3 and 0.4 eV off on average, and up to 0.9 and 1.2; the surface energy is untested."}, "notes": ["The band edges are the crystal's own, and leave out the face's states in the gap.", "The cut breaks 23.6 In–O (2.26 Å) bonds per nm², for the two new faces together.", "The slab is bare and stoichiometric. A learned potential (PET-OMat) chose its cut and starting positions, from which r²SCAN relaxed it, with its middle held. A reconstruction may have been missed.", "The remaining notes are on the crystal's structure and ground state.", "The gap in r²SCAN is typically 20 to 30% too narrow, by our tests."], "structure": {"cell": {"a": 5.418, "c": 14.408}, "sites": [["Sc", "6c", 0, 0, 0.1455], ["In", "6c", 0, 0, 0.3579], ["O", "18f", 0.0082, 0.3029, 0.7519]], "relaxed_in": "r²SCAN", "starting_structure": "a calculated one from the Open Quantum Materials Database", "slab": {"atoms": 50, "thickness_A": 24.0, "surface_cell": {"a": 5.42, "b": 5.42, "gamma": 120.0}}}, "values": {"surface_energy_J_per_m2": 1.37, "ionisation_energy_eV": 6.4, "electron_affinity_eV": 2.5, "ionisation_energy_hse06_eV": 7.08, "electron_affinity_hse06_eV": 2.2, "gap_at_face_eV": 3.6, "empty_surface_states_below_conduction_bottom_eV": 0.3, "tensile_surface_stress_averaged_over_directions_N_per_m": -2.3, "outer_atoms_move_out_from_slab_middle_A": {"In": -0.7}}, "ground_state": {"method": "r²SCAN", "program": "dft", "energy_above_hull_meV_per_atom": 37, "magnetic_order": "none"}, "run_times": {"this_property": ["The learned potential PET-OMat, first guess at the structure, which DFT may not use (10 atoms): 9 s on 4 vCPUs (AMD EPYC).", "The learned potential PET-OMat, screening and relaxations of candidate slabs, 3 runs (at most 128 atoms): from 60 s (1 face) to 3.2 min (14 faces) on 16 vCPUs, summing to 5.8 min.", "r²SCAN relaxation in a fixed cell, 5 runs (9 k-points, cell with vacuum): from 6 s (30 atoms, 5 steps) to 35 s (60 atoms, 7 steps) on 16 vCPUs, summing to 95 s.", "r²SCAN single point, 3 runs (30 atoms, cell with vacuum): from 12 s to 17 s (both of those: 9 k-points) on 4 vCPUs (AMD EPYC), summing to 46 s.", "r²SCAN single point, 5 runs (cell with vacuum): from 8 s (40 atoms, 6 k-points) to 22 s (50 atoms, 16 k-points) on 16 vCPUs (AMD EPYC), summing to 71 s.", "r²SCAN single point, 4 runs: from 6 s (10 atoms, 80 k-points) to 28 s (30 atoms, 16 k-points, cell with vacuum) on 4 vCPUs, summing to 54 s.", "r²SCAN single point with band energies, 3 runs (cell with vacuum): from 15 s (50 atoms, 16 k-points, bands at 14 k-points) to 52 s (60 atoms, 12 k-points, bands at 29 k-points) on 16 vCPUs (AMD EPYC), summing to 1.9 min.", "r²SCAN single point with band energies, 2 runs (10 atoms, bands at 1 k-point): 5 s (50 k-points) and 6 s (4×4×4 k-mesh) on 4 vCPUs (AMD EPYC).", "HSE06 single point with band energies (10 atoms, 50 k-points, bands at 2 k-points): 13 s on 16 vCPUs (AMD EPYC).", "HSE06 single point, 3 runs (cell with vacuum): from 29 s (30 atoms, 9 k-points) to 37 s (40 atoms, 6 k-points) on 16 vCPUs (AMD EPYC), summing to 1.7 min.", "r²SCAN relaxation in a fixed cell (30 atoms, 9 k-points, cell with vacuum, 4 steps): 21 s on 4 vCPUs (AMD EPYC 9R45).", "Together these used 3.4 vCPU-hours.", "These runs were for 3 cuts of its faces together."]}}